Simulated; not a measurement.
{"formula": "Ni5Al2", "space_group": "Cccm", "property": "plasma frequency and Fermi velocity", "method": {"name": "r²SCAN", "program": "The DFT code and BoltzTraP2 26.3.1", "known_error": "In our tests on 28 metals, its plasma frequencies missed the measured ones by 13% in the median and were mostly too high, most of all in the magnets Fe and FeSn, at 1.7 and 2.6 times the measured."}, "notes": ["BoltzTraP2 interpolated the bands from 3991 irreducible k-points. The sums over the Fermi surface are at 300 K, without spin–orbit coupling. The plasma frequency is Drude's, unscreened. All electrons are taken to have one mean free path λ, which isn't calculated. Correlations that make electrons heavier are left out."], "values": {"plasma_frequency_eV": 2.81, "rms_fermi_velocity_1e5_m_per_s": 2.74, "resistivity_times_mean_free_path_1e-16_ohm_m2": 19.1, "lowest_plasma_frequency_eV": 2.53, "highest_plasma_frequency_eV": 3.18, "resistivity_times_mean_free_path_along_best_axis_1e-16_ohm_m2": 16.7, "resistivity_times_mean_free_path_along_worst_axis_1e-16_ohm_m2": 22.9}, "structure": {"cell": {"a": 5.81, "b": 10.927, "c": 5.062}, "sites": [["Ni", "4a", 0, 0, 0.25], ["Ni", "8h", 0, 0.2315, 0.25], ["Ni", "8l", 0.2175, 0.3816, 0], ["Al", "8l", 0.2006, 0.6073, 0]], "relaxed_in": "r²SCAN", "starting_structure": "a calculated one from the Alexandria database"}, "ground_state": {"method": "r²SCAN", "program": "dft", "energy_above_hull_meV_per_atom": 105, "magnetic_order": "none"}, "notes_on_the_results": {"notes": ["The plasma frequency is 3.18 eV along a, 2.67 along c and 2.53 along b, with a root mean square of 2.81. On their own k-mesh, these sums have 0.46 states per eV and atom at the Fermi level.", "The resistivity times λ is 16.7 × 10⁻¹⁶ Ω m² along a, 18.8 along c and 22.9 along b, with a harmonic mean of 19.1."]}, "run_times": {"this_property": ["r²SCAN single point with band energies, 15 runs (14 atoms, 300 k-points): from 14 s (bands at 92 k-points) to 46 s (bands at 320 k-points) on 16 vCPUs, summing to 8.3 min.", "BoltzTraP2, band interpolation and Boltzmann transport, 4 runs (14 atoms, 11 bands): from 4 s (92 irreducible k-points) to 12 s (1,467 irreducible k-points) on 4 vCPUs (AMD EPYC), summing to 27 s.", "BoltzTraP2, band interpolation and Boltzmann transport (14 atoms, 11 bands, 3,991 irreducible k-points): 61 s on 32 vCPUs (Intel Xeon).", "Together these used 2.8 vCPU-hours."]}}